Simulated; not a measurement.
{"formula": "LiTlHfCl6", "space_group": "P-31c", "property": "refractive index and optical absorption", "method": {"name": "r²SCAN+rVV10 by independent particles, moved to HSE06's gap, without excitons, local fields, phonons or spin–orbit coupling", "program": "dft", "known_error": "In our tests on 54 crystals with direct gaps over 1.2 eV, it missed the refractive index measured below the gap by 3% on average, while Abbe numbers were about a quarter too high, and absorption near the edge was often only half the measured."}, "notes": ["If p, d or f levels of Tl form a band edge, spin–orbit coupling mixes them, which can brighten a weak or forbidden transition, though not one that parity forbids.", "The onsets rest on HSE06's gap, which is too narrow in such halides, and leave out excitons, which lower a real edge and so take back part of that error. In our tests on five, that gap lay from 1.5 eV under the measured edge of absorption to 0.3 above it.", "In our tests on five halides of Tl or Pb, HSE06's gap with the coupling was 0.4 to 1.0 eV narrower than the measured one.", "The remaining notes are on the crystal's structure and ground state.", "The gap of a halide in r²SCAN+rVV10 is typically 25 to 35% too narrow, by our tests.", "With spin–orbit coupling a gap in r²SCAN+rVV10 is usually too narrow, so it needn't be nearer the real one than the gap without."], "caution": "Some of these results are doubtful; see the notes after them.", "values": {"refractive_index_at_long_wavelengths": 1.84, "electronic_permittivity": 3.39, "refractive_index_at_589_nm": 1.89, "refractive_index_at_589_nm_by_polarisation": {"across c": 1.88, "along c": 1.91}, "birefringence_at_long_wavelengths": 0.027, "birefringence_at_589_nm": 0.033, "abbe_number": 25, "onset_of_direct_absorption_at_1_per_μm_eV": 4.65, "onset_above_band_gap_eV": 0.32, "onset_of_direct_absorption_at_10_per_μm_eV": 4.76, "direct_absorption_at_589_nm_per_μm": 0, "efficiency_of_an_ideal_solar_cell_0.5_μm_thick_by_direct_absorption_percent": 0.0}, "structure": {"cell": {"a": 6.511, "c": 13.656}, "sites": [["Li", "2c", "1/3", "2/3", 0.25], ["Tl", "2b", 0, 0, 0], ["Hf", "2d", "2/3", "1/3", 0.25], ["Cl", "12i", 0.0101, 0.3784, 0.6458]], "relaxed_in": "r²SCAN+rVV10", "starting_structure": "a calculated one from the Alexandria database"}, "ground_state": {"method": "r²SCAN+rVV10", "program": "dft", "energy_above_hull_meV_per_atom": 35, "magnetic_order": "none"}, "notes_on_the_results": {"notes": ["Every transition is moved up by 0.72 eV, which makes the least direct gap 4.58 eV, as in HSE06. The band gap in HSE06 is 4.32 eV, and without phonons nothing is absorbed between the two.", "The transition across r²SCAN+rVV10's least direct gap, at Γ, is weak: its Kane energy 2|p|²/m is 0.56 eV, as a mean over polarisations (0.84 across c and 0.00 along c). That is summed over the 2 transitions within about 0.03 eV of the lowest. The first transition at that point whose mean Kane energy is 1 eV or more lies 0.92 eV higher.", "The polarisations' onsets lie close together: their spread, from where one reaches 1 per μm to where all do, is 0.08 eV.", "Up to 12 eV, the mean ε₂, smoothed by 0.1 eV, has 5 peaks, of which the lowest in energy and the most prominent are 2.4 at 4.9 eV, 5.0 at 6.0 eV, 3.4 at 7.5 eV and 3.6 at 11.0 eV.", "Spin–orbit coupling, which is left out, narrows the least direct gap by 0.15 eV, and may move the onsets by as much."]}, "run_times": {"this_property": ["HSE06 single point with band energies (18 atoms, 12 k-points, bands at 5 k-points): 38 s on 16 vCPUs (Intel Xeon).", "r²SCAN+rVV10 single point with independent-particle optics (18 atoms, 48 k-points, 184 bands, k·p interpolation between the k-points): 58 s on 4 vCPUs (Intel Xeon).", "r²SCAN+rVV10 single point with independent-particle optics (18 atoms, 48 k-points, 1 k-point for the optics, 54 empty bands): 59 s on 4 vCPUs (Intel Xeon).", "Together these used 18 vCPU-minutes."]}}